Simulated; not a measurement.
{"formula": "Ba2TaVO6", "space_group": "I4/mmm", "property": "lattice thermal conductivity", "of": {"temperature_K": 600}, "method": {"name": "the phonons' Boltzmann equation with three-phonon, four-phonon and isotope scattering but none by spins, and wave-like tunnelling between branches, on forces from r²SCAN+U", "program": "The DFT code, phono3py 4.13 and FourPhonon 1.3, with our own scripts for the force constants", "known_error": "Our test against measurement left out runs that failed such a check."}, "notes": ["Ta and V are ordered here on sites with like surroundings, over which a real sample may mix them at random. The conductivity is the ordered model's. Scattering by disorder is left out, so the disordered alloy's may be several times lower, above all where it mixes unlike masses.", "The forces are those of the antiferromagnetic state that was calculated, at 0 K. Heat that the spins carry is left out, and so is their scattering of phonons. That scattering would lower the lattice's part, above all where the spins are disordered. In our test at 300 K, MnF₂, MnO and MnTe, and NiO and Fe₂O₃ with a U, came out at 0.7 to 1.4 times their measured conductivities, but Cr₂O₃ at 3.4 times.", "Wavevectors q are in the reciprocal axes of the conventional cell.", "The values leave out spin–orbit coupling.", "The remaining notes are on the crystal's structure and ground state.", "In our tests on oxides, the gap in r²SCAN with a U missed measured ones by 0.5 eV on average, and was about as often too wide as too narrow.", "r²SCAN+U can choose the wrong magnetic order, or give one to a crystal that really has none.", "With a U, an order of the d orbitals can distort a crystal far more than it really does."], "caution": "Some of these results are doubtful; see the notes after them.", "values": {"conductivity_W_per_m_K": null}, "structure": {"cell": {"a": 5.687, "c": 8.227}, "sites": [["Ba", "4d", 0, 0.5, 0.25], ["Ta", "2a", 0, 0, 0], ["V", "2b", 0, 0, 0.5], ["O", "4e", 0, 0, 0.2422], ["O", "8h", 0.2492, 0.2492, 0]], "relaxed_in": "r²SCAN+U (U = 1 eV on V)", "starting_structure": "a calculated one from the Alexandria database"}, "ground_state": {"method": "r²SCAN+U", "program": "dft", "energy_above_hull_meV_per_atom": 0, "magnetic_order": "antiferromagnetic"}, "notes_on_the_results": {"notes": ["Those differ slightly, which adds to the error of any difference between the runs, and can by itself fail a check.", "The conductivity isn't settled, since the fitted force constants miss the harmonic forces by 6.9%, where the limit is 5%. That is a failure of the fit, which in a magnet or a metal can come of the electrons changing their state as the atoms move.", "The fitted force constants miss the cubic forces by 34.5%, where the limit is 25%. That is a failure of the fit, which in a magnet or a metal can come of the electrons changing their state as the atoms move. The solution itself came to 4.62 W/(m K), as a mean over directions. That and the figures below may be far off, and count as no values. The force constants were fitted to the forces in 44 randomly displaced supercells, with Born charges found by perturbation theory with PBEsol+U, on the crystal as relaxed in that, with a U of 2.4 eV on V.", "By direction, the solution came to 4.83 W/(m K) in the plane of a and b, and 4.19 along c.", "The heat capacity is 2.94 MJ/(m³ K). In displacements as large as classical thermal motion's, the cubic forces are 23% of the harmonic ones. The strongest bonds set that figure, which says little of a loosely held atom. Over all the modes, most of which carry little heat, the phonons' widths are on average 3.3% of their frequencies. Four-phonon collisions make 7% of the scattering of those that carry the heat.", "Half of the heat is carried by phonons below 73 cm⁻¹, and nine tenths below 304, in a spectrum that reaches 790 and whose widest gap runs from 714 to 754. Half is carried by free paths of over 20 nm, in modes that hold 0.89% of the heat capacity. Half is carried by phonons that are faster than 2.9 km/s, and half by those that live longer than 5.9 ps. These medians follow whichever modes still carry the heat, so more scattering can raise them.", "By frequency, in steps of 50 cm⁻¹ from zero, the shares of the heat are 30, 35, 8, 8, 4, 4, 4 and 3%, with 4% above 400. By branch, counted from the lowest at each wavevector, the first 6 carry 21, 19, 26, 1, 1 and 2%, and the other 24 together 29%.", "These are the 8 modes with the largest shares of the heat on this mesh of 810 wavevectors, each with its number of equivalent wavevectors, its frequency, speed and lifetime, and their joint share: branch 3 at q = (1/9, 0, 0), ×4, 42 cm⁻¹, 6.3 km/s, 25 ps, 6.2%; branch 3 at q = (1/9, 0, 1/5), ×8, 63 cm⁻¹, 5.7 km/s, 12 ps, 5.0%; branch 1 at q = (1/9, 0, 0), ×4, 22 cm⁻¹, 3.4 km/s, 56 ps, 4.0%; branch 3 at q = (1/9, 1/9, 1/5), ×8, 74 cm⁻¹, 5.3 km/s, 8.0 ps, 2.4%; branch 2 at q = (1/9, 1/9, 0), ×4, 35 cm⁻¹, 3.5 km/s, 34 ps, 2.2%; branch 2 at q = (1/9, 0, 1/5), ×8, 37 cm⁻¹, 3.3 km/s, 16 ps, 2.2%; branch 2 at q = (1/9, 1/9, 1/5), ×8, 45 cm⁻¹, 3.3 km/s, 18 ps, 2.1%; branch 3 at q = (0, 0, 1/5), ×2, 46 cm⁻¹, 5.5 km/s, 16 ps, 1.9%. The modes nearest Γ also stand for the longer waves that the mesh misses, so their shares, and those of the lowest frequencies, depend on the mesh.", "It would be 7% higher without four-phonon scattering, the same with one isotope of each element, and the same by relaxation times. Tunnelling between modes gives 11% of it, or 0.51 W/(m K), which is left out of the shares of the heat above. Our own correction for the longest sound waves, which phono3py's mesh samples poorly, gives 12% of the conductivity. In grains of 100 nm, whose walls scatter every phonon, it is 3.56 W/(m K), or 77% as much. That includes 0.51 W/(m K) of tunnelling, which was calculated again with the walls' scattering added to the modes' widths. Of the heat in those grains, tunnelling aside, half is carried below 92 cm⁻¹ and nine tenths below 336, and the lowest three branches carry 56%. With tunnelling, the conductivity within such a grain is 3.72 W/(m K) along a, 3.72 along b and 3.25 along c. Tunnelling isn't calculated again for the mean values without four-phonon scattering and with one isotope of each element, but is held at 0.51 W/(m K).", "By the fitted force constants, the lowest optical mode at Γ is 127 cm⁻¹, moving the atoms mostly along c, with 100% of its kinetic energy on Ba; and the lowest mode of the waves that double the cell, at q = (1/2, 0, 1/2), is 83 cm⁻¹, with 64% of its kinetic energy on Ba and 28% on Ta. A mode can be low because its atoms are heavy, so these shares needn't show which atom is held most loosely.", "A separate calculation of its harmonic spectrum, by frozen waves, found no imaginary mode at its own wavevectors.", "The remaining notes are on the crystal's structure and ground state.", "The crystal's relaxation began in space group Fm-3m with 10 atoms in the primitive cell, and didn't keep that symmetry.", "The lowest calculated mixture of competing phases rests on the fitted energy of V, with which that metal's compounds are usually off by 0.1 eV for each of its atoms, and seldom by over 0.3. Alloys and other metal-rich compounds of V are left out in r²SCAN+U, and one of them might lower the mixture.", "Against the structure on which the magnetic orders were first compared, the lowest one's relaxation strains the crystal by up to 1.6%."]}, "run_times": {"this_property": ["Drawing of randomly displaced supercells: 1 s on 4 vCPUs (AMD EPYC).", "r²SCAN+U single point, 41 runs (spin-polarised): from 61 s (60 atoms, 2×2×2 k-mesh) to 12 min (100 atoms, 12 k-points) on 16 vCPUs, summing to 3.7 h.", "r²SCAN+U single point, 2 runs (60 atoms, spin-polarised): 18 min (2×2×2 k-mesh) and 23 min (18 k-points) on 16 vCPUs (AMD EPYC).", "r²SCAN+U single point, 5 runs (12 k-points, spin-polarised): from 16 min (80 atoms) to 74 min (100 atoms) on 32 vCPUs, summing to 2.9 h.", "r²SCAN+U single point, with its SCF unconverged, 5 runs (12 k-points, spin-polarised): from 16 min (80 atoms) to 28 min (100 atoms) on 16 vCPUs (AMD EPYC), summing to 1.7 h.", "PBEsol+U single point, 6 runs (20 atoms, spin-polarised): from 9 s (36 k-points, light settings) to 25 s (256 k-points) on 4 vCPUs (AMD EPYC), summing to 85 s.", "PBEsol+U search for the lowest filling of the orbitals, 2 runs (20 atoms, spin-polarised, light settings): 6 s (18 k-points) and 36 s (8 k-points) on 4 vCPUs (AMD EPYC).", "PBEsol+U relaxation (20 atoms, 64 k-points, spin-polarised, 6 steps): 15 s on 16 vCPUs (AMD EPYC).", "PBEsol+U single point with band energies, 2 runs (20 atoms, 150 k-points, spin-polarised): 13 s (bands at 23 k-points) and 15 s (bands at 79 k-points) on 16 vCPUs (AMD EPYC).", "PBEsol+U single point with band energies (20 atoms, 150 k-points, bands at 6 k-points, spin-polarised): 21 s on 4 vCPUs (AMD EPYC).", "PBEsol+U DFPT permittivity and Born charges with their ground state (20 atoms, 150 k-points, further k-points of its own for the field's response, spin-polarised): 83 s on 16 vCPUs (AMD EPYC).", "phono3py and FourPhonon, phonon Boltzmann transport with three-phonon scattering and randomly sampled four-phonon processes, after a fit of force constants to given forces (10 atoms, 810 three-phonon q-points): 2.8 min on 16 vCPUs (AMD EPYC).", "Together these used 191 vCPU-hours."]}}